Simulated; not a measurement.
{"formula": "Sc3O3(PO4)", "space_group": "R3m", "property": "Seebeck coefficient against doping and temperature", "of": {"carriers": "electrons"}, "method": {"name": "Boltzmann equation at a constant relaxation time, on HSE06's bands with spin–orbit coupling, as our own script fitted them to its levels and r²SCAN's", "program": "The DFT code and BoltzTraP2 26.3.1", "known_error": "In our only tests with gaps over 1 eV in r²SCAN, on three oxides and TiCoSb, whose gaps reach 2.2 eV, it fell short of all 14 measured coefficients, typically by a third."}, "notes": ["BoltzTraP2 interpolated the bands from 152 k-points that symmetry leaves distinct, and misses further points near the edges by about 1 meV.", "Each mass is that of one parabolic band with as many electrons and the same conductivity or Seebeck coefficient.", "The values without an axis are for grains of all orientations side by side.", "While one sign of carrier conducts, the coefficient depends on how the relaxation time changes with energy, and not on its length. The second set of values has scattering in proportion to the density of states, which in doped crystals missed measurements by more, nearly always falling short, and sometimes had the wrong sign.", "Doping only moves the Fermi level in the static crystal's bands, which is crude at 10²¹ per cm³. Phonon drag and polarons are left out, and whether the crystal can be so doped or so heated isn't calculated.", "The remaining notes are on the crystal's structure and ground state.", "The gap in r²SCAN is typically 20 to 30% too narrow, by our tests."], "caution": "Some of these results are doubtful; see the notes after them.", "values": {"net_doping_per_cm3": [1e+18, 1e+19, 1e+20, 1e+21], "seebeck_coefficient_microvolt_per_K": {"300 K": [-755, -557, -358, -157], "600 K": [-796, -598, -399, -196], "900 K": [-814, -615, -416, -214]}, "seebeck_coefficient_with_scattering_by_density_of_states_microvolt_per_K": {"300 K": [-751, -552, -355, -164], "600 K": [-802, -604, -405, -203], "900 K": [-816, -617, -418, -214]}, "seebeck_coefficient_by_axis_microvolt_per_K": {"a": {"300 K": [-752, -554, -356, -156], "600 K": [-795, -596, -398, -195], "900 K": [-813, -614, -415, -213]}, "c": {"300 K": [-766, -568, -368, -162], "600 K": [-800, -601, -402, -198], "900 K": [-817, -619, -420, -217]}}, "conductivity_over_relaxation_time_1e18_per_ohm_m_s": {"300 K": [0.0069, 0.069, 0.7, 7.4], "600 K": [0.0073, 0.073, 0.73, 7.3], "900 K": [0.0068, 0.068, 0.68, 6.7]}, "conductivity_over_relaxation_time_by_axis_1e18_per_ohm_m_s": {"a": {"300 K": [0.0082, 0.082, 0.82, 8.6], "600 K": [0.0084, 0.084, 0.84, 8.5], "900 K": [0.0079, 0.079, 0.79, 7.7]}, "c": {"300 K": [0.0044, 0.044, 0.45, 5.0], "600 K": [0.0049, 0.049, 0.49, 5.0], "900 K": [0.0047, 0.047, 0.47, 4.6]}}, "fermi_level_above_the_conduction_band_bottom_eV": {"300 K": [-0.17, -0.11, -0.04, 0.03], "600 K": [-0.37, -0.25, -0.13, 0.0], "900 K": [-0.59, -0.41, -0.23, -0.04]}, "conductivity_mass_in_electron_masses": {"300 K": [4.1, 4.1, 4.0, 3.8], "600 K": [3.9, 3.9, 3.9, 3.9], "900 K": [4.1, 4.1, 4.2, 4.2]}, "seebeck_mass_in_electron_masses": {"300 K": [7.6, 7.6, 7.5, 6.5], "600 K": [5.2, 5.2, 5.1, 4.6], "900 K": [4.0, 4.0, 3.9, 3.6]}, "highest_power_factor_over_relaxation_time_1e10_W_per_m_K2_s": {"300 K": 18, "600 K": 28, "900 K": 30}, "doping_at_that_power_factor_per_cm3": {"300 K": 9e+20, "600 K": 1e+21, "900 K": 1e+21}, "seebeck_coefficient_at_that_power_factor_microvolt_per_K": {"300 K": -171, "600 K": -196, "900 K": -214}, "gap_of_these_bands_eV": 6.62}, "structure": {"cell": {"a": 8.317, "c": 7.214}, "sites": [["Sc", "9b", 0.1317, 0.8683, 0], ["P", "3a", 0, 0, 0.5974], ["O", "3a", 0, 0, 0.8158], ["O", "9b", 0.2079, 0.7921, 0.7694], ["O", "9b", 0.2321, 0.7679, 0.1987]], "relaxed_in": "r²SCAN", "starting_structure": "a calculated one from the Open Quantum Materials Database"}, "ground_state": {"method": "r²SCAN", "program": "dft", "energy_above_hull_meV_per_atom": 79, "magnetic_order": "none"}, "notes_on_the_results": {"notes": ["The bands are r²SCAN's, corrected by a fit to HSE06's own levels at 54 k-points. Near the edges the fit misses a point that is left out of it by about 8 meV, on average.", "The bands have a gap of 6.62 eV, against a gap of 5.29 eV in r²SCAN with spin–orbit coupling.", "Within 0.3 eV of their bottom, the conduction bands have minima at the zone-boundary point k = (0, 1, 0.5) (one valley). Here k is in the reciprocal axes of the conventional cell. Valleys with a barrier of under 15 meV between them count as one.", "The highest power factor is sought among the dopings of 10¹⁷ to 10²¹ per cm³ that give the coefficient the carriers' own sign, and leave the Fermi level within 0.5 eV of the gap. At 600 and 900 K it is still rising at one of those limits."]}, "run_times": {"this_property": ["r²SCAN+SOC single point with band energies, 4 runs (11 atoms, 80 k-points): from 10 s (bands at 12 k-points) to 37 s (bands at 127 k-points) on 16 vCPUs (Intel Xeon), summing to 78 s.", "Gaussian-process model of a hybrid's correction to the bands, 4 runs: 1 to 3 s each on 4 vCPUs (AMD EPYC), summing to 8 s.", "HSE06+SOC single point with band energies, 3 runs (11 atoms, 54 k-points, light settings): from 2.4 min to 2.6 min (both of those: bands at 12 k-points) on 16 vCPUs (Intel Xeon), summing to 7.5 min.", "BoltzTraP2, band interpolation and Boltzmann transport (11 atoms, 24 bands, 152 irreducible k-points): 8 s on 4 vCPUs (AMD EPYC).", "BoltzTraP2, band interpolation and search for valleys (11 atoms, 24 bands, 152 irreducible k-points): 2 s on 4 vCPUs (AMD EPYC).", "Together these used 2.4 vCPU-hours."]}}